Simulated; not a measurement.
{"material": "amorphous SiO₂/largely crystalline HfO₂ with an oxide layer of 75% Th and 25% Al", "family": "dipole layers between amorphous silica and largely crystalline hafnia", "design": {"dopant": "Th", "codopant": "Al", "share": 25}, "added_cations_1e14_per_cm2": {"Al": 1.81, "Th": 5.44}, "method": "Learned potentials made this structure. NEP89 quenched the two films, and PET-MAD relaxed them, and then, with every mass set to 25 u, melted the middle of the stack at 5000 K, held it at 3200 K for 4.5 ps, cooled it to 1400 K in 9 ps and then to 100 K, and relaxed it. r²SCAN at 500 eV (PAW, Γ point, dipole correction) then relaxed it for up to 12 steps, towards 0.12 eV/Å. Atoms tagged 0 stayed where the potentials put them, and those tagged 2 moved as one body. The undoped stacks' and crystalline oxides' values were calculated beforehand in the DFT code, with the same PAW files. A threshold shift is the vacuum step of a blank, which is the same stack with a layer of HfO₂, less this stack's.", "check_against_measurements": "This method missed its check: for six elements, differences between mean shifts were 0.32 V off, where 0.25 was allowed and predicting no change gives 0.44. That supports a large change's direction, and not its size. The other quantities are unchecked. Measured with Al alone, in other stacks: +40 mV for each 10¹⁴/cm² (Suarez-Segovia et al., IEEE Electron Device Letters), and +0.12 V for 0.56 nm of its oxide (Zheng et al., IEEE Transactions on Electron Devices, 2022). No measured shift was compared for Th.", "limits": "There is no silicon channel, gate metal or fixed charge, and the layer was put at the interface by hand. The potentials have no explicit long-range electrostatics. PET-MAD's energies favour large dipoles more than r²SCAN's do, so it probably exaggerates differences between layers. The slab's free faces can set its gap. The melt's height is fixed by an assumed volume for each oxide, which the added thickness mostly repeats.", "note": "This is one small glass. Its step scatters from glass to glass by 0.6 to 1.2 V, depending on the layer, so only the mean of many is a prediction. A state's shares are as the DFT code divides it among the atoms, and another division would give other shares.", "zero_of_the_shifts": "The blank only adds HfO₂ to HfO₂, which should shift nothing, yet its vacuum step lies 0.26 ± 0.05 V from that of the stack with no layer, for an unknown cause. So the zero of these shifts is unsure by about that much, and those from the blank were mostly more negative than the measured ones. This layer's mean shift is negative from the blank and positive from the stack with no layer, so the calculation doesn't show which way it moves a threshold.", "threshold_shift_of_all_cells_V": {"mean": -0.252, "standard_error": 0.064, "cells": 127, "mean_from_the_stack_with_no_layer": 0.019}, "r2SCAN": {"vacuum_step_hafnia_less_silica_eV": -0.542, "slab_gap_eV": 3.966, "highest_filled_state_shares": {"Si": 0.0, "O": 0.95, "Hf": 0.04, "Al": 0.0, "Th": 0.01}, "lowest_empty_state_shares": {"Si": 0.04, "O": 0.5, "Hf": 0.08, "Al": 0.0, "Th": 0.38}, "threshold_shift_V": -1.291, "largest_force_left_eV_per_angstrom": 0.118, "dopants": {"Al": {"effective_coordination_number": 3.97, "oxygen_bond_angstrom": 1.771, "share_of_its_oxygens_on_Si": 0.5, "share_of_its_oxygens_on_Hf": 0.38}, "Th": {"effective_coordination_number": 5.37, "oxygen_bond_angstrom": 2.32, "share_of_its_oxygens_on_Si": 0.3, "share_of_its_oxygens_on_Hf": 0.73}}, "Si_O_Si_bridges": 42, "oxygens_on_one_Si": 12, "O_O_bonds": 0}, "structure_from_the_learned_potentials": {"cell_angstrom": [10.5, 10.5, 30.0], "elements": "Si O O O O Si O Si O O O O O O O O Si O O O O Si Si O Si Si Si Si O O O O O O O O O Si O O O Si Si O O O Si O Si Si Si Si O O Si O O O O O O O Si Si O O Si Si O Si O O Hf O O O Hf O O Hf O Hf Hf Hf O O O Hf Hf Hf O O O O O O O O O O O Hf O Hf Hf O O O Hf Hf O Hf O Hf O O O O O Hf Hf O O O O O Hf O O O O Hf Hf O Hf O O O O O O O Hf Hf O O Al O O O Th O O Th Th Th Al O O O O O Th O O O Th", "tags": "11111001100110100000000001110111011111111100100110011011011010110000000121211111112121121212121212212222112111111121222221222111221221112222122211111111111111111111111", "positions_angstrom": [[2.476, 9.676, 11.25], [9.438, 3.775, 13.913], [9.484, 9.893, 16.595], [1.972, 8.101, 11.215], [3.947, 10.156, 10.72], [8.188, 0.898, 7.071], [1.486, 5.811, 5.423], [5.199, 3.01, 12.397], [4.085, 6.743, 11.574], [5.612, 6.841, 7.419], [10.018, 4.666, 8.682], [8.678, 3.671, 10.693], [8.076, 10.377, 14.366], [2.063, 1.444, 8.043], [8.534, 8.784, 10.773], [3.98, 1.221, 6.094], [5.26, 0.381, 6.665], [0.76, 6.857, 7.738], [5.217, 0.581, 8.265], [10.128, 4.132, 6.175], [8.543, 2.496, 7.398], [6.962, 6.324, 8.218], [1.515, 7.2, 6.332], [6.756, 0.891, 6.259], [4.861, 9.972, 9.373], [2.513, 6.535, 11.239], [10.012, 2.69, 10.774], [10.318, 2.463, 13.633], [9.312, 0.175, 6.097], [1.44, 2.907, 13.504], [7.936, 6.136, 11.612], [3.599, 3.218, 12.028], [3.102, 7.544, 6.545], [2.092, 10.192, 12.715], [5.605, 1.467, 12.361], [7.769, 1.322, 16.532], [6.266, 9.501, 9.982], [9.107, 4.659, 15.262], [1.464, 10.431, 10.261], [10.267, 1.679, 9.517], [6.709, 5.373, 9.524], [5.891, 4.76, 14.805], [1.259, 4.335, 6.136], [4.125, 8.691, 8.68], [1.835, 5.883, 9.873], [7.865, 5.227, 7.352], [2.407, 1.551, 6.412], [6.539, 8.245, 12.524], [8.021, 7.744, 11.983], [0.943, 5.465, 8.559], [9.067, 4.085, 7.431], [7.725, 9.151, 9.397], [5.332, 3.401, 14.013], [0.387, 9.993, 7.962], [8.866, 0.557, 15.611], [4.615, 1.22, 18.825], [1.448, 0.438, 5.716], [9.86, 1.843, 12.197], [5.608, 6.052, 13.953], [7.754, 7.709, 8.65], [0.978, 3.405, 10.984], [8.077, 10.421, 8.417], [7.437, 4.78, 10.861], [2.053, 3.739, 12.159], [0.643, 8.482, 5.779], [5.111, 9.277, 6.34], [0.287, 9.986, 6.338], [4.492, 8.036, 7.223], [2.027, 2.975, 5.678], [0.948, 0.635, 8.963], [1.867, 4.512, 7.639], [2.07, 5.339, 12.312], [8.432, 9.828, 23.039], [8.641, 2.894, 20.978], [4.552, 9.821, 24.525], [5.942, 9.457, 19.924], [5.587, 1.108, 20.474], [3.68, 7.571, 18.707], [3.54, 2.831, 20.856], [1.44, 6.485, 15.549], [3.556, 4.986, 18.674], [4.486, 8.131, 20.447], [0.598, 1.067, 24.136], [0.749, 9.168, 17.67], [7.317, 1.079, 22.756], [8.473, 6.513, 20.975], [6.313, 7.409, 17.774], [5.849, 1.074, 24.149], [4.672, 6.228, 17.472], [3.19, 6.312, 23.045], [1.422, 9.031, 15.649], [1.743, 9.814, 24.563], [6.096, 3.047, 20.266], [4.552, 6.316, 24.527], [1.058, 7.101, 17.436], [1.744, 6.312, 24.564], [9.935, 6.014, 15.316], [6.997, 6.328, 24.577], [1.747, 2.813, 24.563], [0.726, 2.441, 20.605], [4.602, 4.572, 22.562], [0.6, 8.065, 24.14], [4.598, 1.069, 22.564], [0.599, 4.564, 24.139], [1.908, 6.327, 19.246], [8.676, 4.842, 19.014], [4.555, 2.824, 24.518], [7.443, 4.685, 15.337], [4.71, 4.547, 20.346], [9.858, 7.976, 20.51], [0.899, 4.556, 18.744], [9.547, 1.153, 20.351], [3.424, 9.898, 20.877], [10.145, 4.243, 20.407], [9.845, 1.079, 22.552], [7.48, 0.986, 19.401], [9.849, 8.073, 22.556], [4.602, 8.064, 22.567], [9.802, 9.828, 24.51], [5.849, 4.574, 24.151], [8.435, 6.328, 23.045], [1.79, 2.31, 17.342], [7.32, 8.076, 22.759], [6.998, 2.825, 24.571], [6.995, 9.825, 24.568], [8.914, 9.781, 20.96], [7.402, 6.378, 19.258], [9.654, 2.447, 18.644], [2.071, 1.064, 22.748], [9.803, 6.322, 24.518], [2.6, 9.974, 17.659], [8.433, 2.828, 23.04], [3.188, 9.815, 23.046], [1.092, 8.284, 19.558], [3.531, 9.28, 15.951], [0.345, 0.149, 19.101], [9.847, 4.576, 22.556], [2.076, 8.063, 22.755], [7.32, 4.581, 22.761], [2.072, 4.564, 22.75], [6.117, 4.904, 18.454], [9.805, 2.824, 24.512], [5.851, 8.072, 24.154], [3.188, 2.816, 23.041], [3.254, 6.309, 20.932], [1.406, 7.324, 13.781], [0.345, 3.322, 17.63], [4.376, 8.718, 13.902], [3.784, 0.744, 15.102], [3.499, 7.181, 16.064], [5.87, 10.337, 13.851], [9.529, 3.717, 16.513], [10.157, 1.333, 14.823], [7.092, 9.613, 17.928], [0.357, 9.137, 13.625], [7.529, 3.045, 18.218], [5.018, 7.332, 12.945], [6.236, 3.988, 11.629], [2.006, 4.582, 15.69], [9.138, 7.923, 13.094], [5.563, 9.634, 16.236], [5.77, 6.437, 20.463], [2.396, 1.181, 19.536], [0.472, 6.121, 20.66], [8.677, 8.036, 18.805], [4.9, 4.59, 16.1], [3.183, 2.812, 15.695]]}, "structure_after_r2SCAN": {"cell_angstrom": [10.5, 10.5, 30.0], "elements": "Si O O O O Si O Si O O O O O O O O Si O O O O Si Si O Si Si Si Si O O O O O O O O O Si O O O Si Si O O O Si O Si Si Si Si O O Si O O O O O O O Si Si O O Si Si O Si O O Hf O O O Hf O O Hf O Hf Hf Hf O O O Hf Hf Hf O O O O O O O O O O O Hf O Hf Hf O O O Hf Hf O Hf O Hf O O O O O Hf Hf O O O O O Hf O O O O Hf Hf O Hf O O O O O O O Hf Hf O O Al O O O Th O O Th Th Th Al O O O O O Th O O O Th", "tags": "11111001100110100000000001110111011111111100100110011011011010110000000121211111112121121212121212212222112111111121222221222111221221112222122211111111111111111111111", "positions_angstrom": [[2.486, 9.704, 11.252], [9.583, 3.923, 13.817], [9.61, 10.06, 16.571], [2.008, 8.132, 11.159], [3.949, 10.195, 10.703], [8.188, 0.898, 7.071], [1.486, 5.811, 5.423], [5.264, 3.042, 12.366], [4.111, 6.781, 11.524], [5.612, 6.841, 7.419], [10.018, 4.666, 8.682], [8.719, 3.688, 10.656], [8.265, 10.41, 14.313], [2.063, 1.444, 8.043], [8.57, 8.807, 10.749], [3.98, 1.221, 6.094], [5.26, 0.381, 6.665], [0.76, 6.857, 7.738], [5.217, 0.581, 8.265], [10.128, 4.132, 6.175], [8.543, 2.496, 7.398], [6.962, 6.324, 8.218], [1.515, 7.2, 6.332], [6.756, 0.891, 6.259], [4.861, 9.972, 9.373], [2.535, 6.569, 11.216], [10.06, 2.721, 10.748], [10.407, 2.567, 13.587], [9.312, 0.175, 6.097], [1.53, 2.942, 13.444], [8.007, 6.156, 11.545], [3.675, 3.264, 11.972], [3.102, 7.544, 6.545], [2.083, 10.236, 12.7], [5.676, 1.506, 12.336], [7.806, 1.432, 16.412], [6.268, 9.487, 9.966], [9.224, 4.79, 15.176], [1.469, 10.448, 10.258], [10.278, 1.692, 9.498], [6.712, 5.375, 9.513], [5.987, 4.839, 14.737], [1.259, 4.335, 6.136], [4.125, 8.691, 8.68], [1.835, 5.899, 9.861], [7.865, 5.227, 7.352], [2.407, 1.551, 6.412], [6.591, 8.254, 12.468], [8.07, 7.751, 11.951], [0.943, 5.465, 8.559], [9.067, 4.085, 7.431], [7.733, 9.152, 9.393], [5.411, 3.472, 13.969], [0.387, 9.993, 7.962], [8.963, 0.682, 15.562], [4.757, 1.401, 18.712], [1.448, 0.438, 5.716], [9.908, 1.904, 12.182], [5.625, 6.117, 13.898], [7.754, 7.709, 8.65], [1.043, 3.418, 10.931], [8.077, 10.421, 8.417], [7.485, 4.797, 10.83], [2.124, 3.768, 12.103], [0.643, 8.482, 5.779], [5.111, 9.277, 6.34], [0.287, 9.986, 6.338], [4.492, 8.036, 7.223], [2.027, 2.975, 5.678], [0.948, 0.635, 8.963], [1.867, 4.512, 7.639], [2.113, 5.363, 12.285], [8.592, 10.003, 22.939], [8.769, 3.056, 20.861], [4.711, 9.996, 24.425], [6.09, 9.551, 19.791], [5.699, 1.168, 20.38], [3.828, 7.71, 18.596], [3.631, 3.024, 20.757], [1.568, 6.588, 15.488], [3.664, 5.127, 18.594], [4.609, 8.265, 20.352], [0.757, 1.241, 24.036], [0.906, 9.317, 17.617], [7.476, 1.254, 22.656], [8.636, 6.658, 20.875], [6.477, 7.488, 17.644], [6.008, 1.249, 24.05], [4.8, 6.352, 17.395], [3.349, 6.487, 22.945], [1.531, 9.142, 15.587], [1.902, 9.989, 24.463], [6.2, 3.139, 20.223], [4.711, 6.49, 24.427], [1.19, 7.243, 17.368], [1.903, 6.486, 24.464], [10.036, 6.151, 15.29], [7.156, 6.502, 24.477], [1.906, 2.988, 24.463], [0.841, 2.616, 20.485], [4.761, 4.746, 22.462], [0.759, 8.239, 24.04], [4.757, 1.244, 22.464], [0.758, 4.739, 24.039], [2.029, 6.459, 19.148], [8.785, 4.97, 18.914], [4.714, 2.998, 24.418], [7.558, 4.805, 15.191], [4.851, 4.683, 20.264], [10.005, 8.136, 20.417], [0.99, 4.698, 18.628], [9.678, 1.304, 20.25], [3.663, 10.126, 20.762], [10.268, 4.417, 20.316], [10.004, 1.253, 22.452], [7.591, 1.096, 19.307], [10.008, 8.248, 22.456], [4.761, 8.238, 22.467], [9.961, 10.002, 24.41], [6.008, 4.749, 24.052], [8.594, 6.502, 22.945], [1.877, 2.437, 17.265], [7.479, 8.25, 22.659], [7.157, 3.0, 24.472], [7.154, 10.0, 24.469], [9.062, 9.937, 20.864], [7.538, 6.512, 19.183], [9.745, 2.541, 18.514], [2.23, 1.239, 22.648], [9.962, 6.497, 24.418], [2.746, 10.113, 17.566], [8.592, 3.003, 22.941], [3.347, 9.99, 22.946], [1.255, 8.436, 19.49], [3.627, 9.399, 15.856], [0.504, 0.291, 19.045], [10.006, 4.751, 22.456], [2.234, 8.238, 22.655], [7.479, 4.756, 22.661], [2.23, 4.738, 22.65], [6.205, 5.025, 18.457], [9.964, 2.999, 24.412], [6.01, 8.246, 24.054], [3.347, 2.99, 22.941], [3.394, 6.486, 20.834], [1.471, 7.414, 13.721], [0.43, 3.445, 17.537], [4.424, 8.796, 13.812], [3.956, 0.837, 15.02], [3.614, 7.276, 15.981], [6.0, 10.363, 13.828], [9.628, 3.828, 16.41], [10.235, 1.485, 14.803], [7.246, 9.69, 17.826], [0.334, 9.19, 13.634], [7.611, 3.166, 18.199], [5.046, 7.393, 12.882], [6.297, 4.018, 11.606], [2.13, 4.692, 15.57], [9.174, 7.908, 13.071], [5.698, 9.682, 16.108], [5.913, 6.61, 20.395], [2.532, 1.39, 19.426], [0.618, 6.279, 20.563], [8.816, 8.178, 18.716], [5.062, 4.654, 16.072], [3.312, 2.91, 15.636]]}, "run_times": ["melt and quench of 2 cells with the learned potential PET-MAD, 64 runs (167 atoms): 3,600 to 5,682 s each on 4 vCPUs (AMD EPYC).", "r²SCAN relaxation, 127 runs (167 atoms): 162 to 1,112 s each on 16 vCPUs (AMD EPYC, Intel Xeon).", "HSE06 single point, 4 runs (167 atoms): 688 to 862 s each on 16 vCPUs (AMD EPYC, Intel Xeon)."]}